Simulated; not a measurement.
{"formula": "GeO2", "space_group": "P3_121", "property": "a dopant's or impurity's charge states, levels and formation energy", "of": {"defect": "Er on Ge's site"}, "series": ["Guests on Ge's site in GeO2 (P3_121)", "Er on Ge's site in different crystals"], "results": {"r²SCAN": {"method": {"name": "r²SCAN supercell at one k-point, searched from several starting structures in PBEsol, corrected for its size, and set against HSE06's band edges, with the 4f electrons of Er held in the core, as many as Er³⁺ has", "program": "VASP 6.6.1 for the supercells and the alignment of the band edges, and our DFT code for the host's permittivities, gap in HSE06 and competing phases, with our own scripts for the search, the relaxations and the size correction", "known_error": "As it's run here, 23 levels of single acceptors were 0.20 eV from measured ones on average, or 48% of their mean depth, and mostly too deep. It gave no value for 1 more, which may be the harder ones. The tests of the method as it's run here weren't blind: the calculation, and our rules for which values count, were refined after results on those cases had been seen, though nothing was fitted to them. With earlier builds and no larger supercell, a blind test missed our pass mark on 15 acceptors, whose depths were 0.20 eV from measured ones on average (75% of the mean depth), and mostly too large. Any level at which the 4f shell of Er gains or loses an electron is missing, and so is any charge that needs one. Formation energies were checked only for 8 interstitial 3d metals in Si, and were 0.43 eV (16%) from measured ones on average, and mostly too low.", "formation_energies": "They are VASP's, and aren't shifted to our DFT code's, since no repeat in that code gave one. Only one of the host's elements is set by our DFT code's formation energy of the host. VASP's PAW files here are lighter, and on 247 binary compounds such files' formation energies differed from our DFT code's by 2% on average, but by up to 0.6 eV an ion in oxides."}, "values": {"stable_charges": null, "transition_levels": null, "formation_energy_with_fermi_level_at_valence_band_top_eV": null, "formation_energy_with_fermi_level_in_mid_gap_eV": null}}, "HSE06": {"method": {"name": "HSE06 supercell at one k-point, with the atoms relaxed from where r²SCAN left them after a search in PBEsol, and corrected for its size, with the 4f electrons of Er held in the core, as many as Er³⁺ has", "program": "Our DFT code, after the semilocal runs in VASP 6.6.1, with our own scripts for the search, the relaxations and the size correction", "known_error": "As it's run here, 22 levels of single acceptors were 0.12 eV from measured ones on average, or 29% of their mean depth. It gave no value for 2 more, which may be the harder ones. The tests of the method as it's run here weren't blind: the calculation, and our rules for which values count, were refined after results on those cases had been seen, though nothing was fitted to them. Any level at which the 4f shell of Er gains or loses an electron is missing, and so is any charge that needs one."}, "values": {"stable_charges": null, "transition_levels": null}}, "DD-RSH-CAM": {"method": {"name": "DD-RSH-CAM supercell at one k-point, with the atoms relaxed from where r²SCAN left them after a search in PBEsol, and corrected for its size, with the 4f electrons of Er held in the core, as many as Er³⁺ has", "program": "Our DFT code, after the semilocal runs in VASP 6.6.1, with our own scripts for the search, the relaxations and the size correction", "known_error": "As it's run here, 20 levels of single acceptors were 0.53 eV from measured ones on average, or 122% of their mean depth, and mostly too deep. We count that as a miss. It gave no value for 4 more, which may be the harder ones. The tests of the method as it's run here weren't blind: the calculation, and our rules for which values count, were refined after results on those cases had been seen, though nothing was fitted to them. Any level at which the 4f shell of Er gains or loses an electron is missing, and so is any charge that needs one."}, "values": {"stable_charges": null, "transition_levels": null}}}, "explaining_quantities": {"about": "These are for the first supercell, and the charges that came out stable, except those whose energy is only an estimate. Each functional relaxes from the last one's structure, and stops once it's predicted to gain under 8 meV more (16 in r²SCAN, after its first step), so distances may be a few hundredths of an Å off its own minimum, or still the last one's. One k-point can split bonds that should be equal, by as much as 6% for a soft centre in a narrow gap, and so a splitting of that size doesn't show a real distortion. A guest's move off its site may be false too. Orbitals are Kohn–Sham ones at the supercell's one k-point, which misses the band edges, and count from that functional's own valence-band top with no correction for the cell's charge, so they aren't transition levels. The nearest atoms needn't all be bonded.", "host_band_edges_on_r²SCAN's_structure_with_the_mean_potentials_aligned": {"r²SCAN": {"valence_band_top_eV": 0.0, "conduction_band_bottom_eV": 4.24}, "HSE06": {"valence_band_top_eV": -0.88, "conduction_band_bottom_eV": 4.61}}, "r²SCAN": {"moments_and_shares": "within VASP's atomic spheres", "nearest_atoms_of_the_replaced_atom_Å": {"O": [1.76, 1.76, 1.77, 1.77]}, "by_charge": {"+3": {"is_settled": false, "nearest_atoms_Å": {"O": [2.01, 2.27, 2.32, 2.38, 2.42, 2.45]}, "guest_off_its_site_Å": 2.24, "largest_move_of_a_host_atom_Å": 1.89, "the_cell's_moment_μB": 0, "highest_filled_orbital": {"eV": 0.94, "percent_on_the_guest": 3}, "lowest_empty_orbital": {"eV": 2.73, "percent_on_the_guest": 0}}, "+2": {"is_settled": false, "nearest_atoms_Å": {"O": [2.03, 2.11, 2.34, 2.36, 2.37]}, "guest_off_its_site_Å": 1.92, "largest_move_of_a_host_atom_Å": 1.88, "the_cell's_moment_μB": 1, "moment_on_the_guest_μB": -0.02, "highest_filled_orbital": {"eV": 1.3, "percent_on_the_guest": 5}, "lowest_empty_orbital": {"eV": 3.38, "percent_on_the_guest": 0}}, "0": {"is_settled": false, "nearest_atoms_Å": {"O": [2.04, 2.05, 2.06, 2.29]}, "guest_off_its_site_Å": 0.44, "largest_move_of_a_host_atom_Å": 0.54, "percent_of_the_trapped_carrier_on_the_guest": 2}, "-1": {"is_settled": false, "nearest_atoms_Å": {"O": [2.09, 2.09, 2.1, 2.1]}, "guest_off_its_site_Å": 0.24, "largest_move_of_a_host_atom_Å": 0.49, "the_cell's_moment_μB": 0, "highest_filled_orbital": {"eV": 0.86, "percent_on_the_guest": 1}, "lowest_empty_orbital": {"eV": 4.67, "percent_on_the_guest": 1}}}}, "HSE06": {"moments_and_shares": "Hirshfeld's and Voronoi's, in our DFT code", "nearest_atoms_of_the_replaced_atom_Å": {"O": [1.74, 1.74, 1.74, 1.74]}, "by_charge": {"+3": {"is_settled": false, "nearest_atoms_Å": {"O": [1.99, 2.28, 2.31, 2.46, 2.47, 2.48]}, "guest_off_its_site_Å": 2.18, "largest_move_of_a_host_atom_Å": 1.89, "the_cell's_moment_μB": 0, "highest_filled_orbital": {"eV": 1.02, "percent_on_the_guest": 1}, "lowest_empty_orbital": {"eV": 5.78, "percent_on_the_guest": 1}}, "+2": {"is_settled": false, "nearest_atoms_Å": {"O": [2.03, 2.11, 2.36, 2.39, 2.43]}, "guest_off_its_site_Å": 1.88, "largest_move_of_a_host_atom_Å": 1.92, "the_cell's_moment_μB": 1, "moment_on_the_guest_μB": 0.0, "highest_filled_orbital": {"eV": 1.52, "percent_on_the_guest": 2}, "lowest_empty_orbital": {"eV": 5.33, "percent_on_the_guest": 0}}, "+1": {"is_settled": false, "nearest_atoms_Å": {"O": [2.04, 2.06, 2.32, 2.4, 2.53]}, "guest_off_its_site_Å": 1.46, "largest_move_of_a_host_atom_Å": 1.6, "the_cell's_moment_μB": 0, "highest_filled_orbital": {"eV": 0.65, "percent_on_the_guest": 2}, "lowest_empty_orbital": {"eV": 5.53, "percent_on_the_guest": 2}}, "-1": {"is_settled": false, "nearest_atoms_Å": {"O": [2.09, 2.09, 2.1, 2.1]}, "guest_off_its_site_Å": 0.23, "largest_move_of_a_host_atom_Å": 0.51, "the_cell's_moment_μB": 0, "highest_filled_orbital": {"eV": 0.87, "percent_on_the_guest": 1}, "lowest_empty_orbital": {"eV": 6.23, "percent_on_the_guest": 0}}}}, "DD-RSH-CAM": {"moments_and_shares": "Hirshfeld's and Voronoi's, in our DFT code", "nearest_atoms_of_the_replaced_atom_Å": {"O": [1.72, 1.72]}, "by_charge": {"+3": {"is_settled": false, "nearest_atoms_Å": {"O": [1.98, 2.28, 2.37, 2.38, 2.44]}, "guest_off_its_site_Å": 2.22, "largest_move_of_a_host_atom_Å": 1.96, "the_cell's_moment_μB": 0, "highest_filled_orbital": {"eV": 1.07, "percent_on_the_guest": 1}, "lowest_empty_orbital": {"eV": 8.65, "percent_on_the_guest": 1}}, "+2": {"is_settled": false, "nearest_atoms_Å": {"O": [2.03, 2.09, 2.37, 2.39, 2.44]}, "guest_off_its_site_Å": 1.89, "largest_move_of_a_host_atom_Å": 1.96, "the_cell's_moment_μB": 1, "moment_on_the_guest_μB": 0.0, "highest_filled_orbital": {"eV": 1.6, "percent_on_the_guest": 2}, "lowest_empty_orbital": {"eV": 8.74, "percent_on_the_guest": 1}}, "0": {"is_settled": false, "nearest_atoms_Å": {"O": [2.04, 2.05, 2.06, 2.34]}, "guest_off_its_site_Å": 0.48, "largest_move_of_a_host_atom_Å": 0.59, "the_cell's_moment_μB": 1, "moment_on_the_guest_μB": 0.01, "highest_filled_orbital": {"eV": 0.72, "percent_on_the_guest": 2}, "lowest_empty_orbital": {"eV": 5.98, "percent_on_the_guest": 2}}, "-1": {"is_settled": false, "nearest_atoms_Å": {"O": [2.08, 2.08, 2.09, 2.1]}, "guest_off_its_site_Å": 0.22, "largest_move_of_a_host_atom_Å": 0.52, "the_cell's_moment_μB": 0, "highest_filled_orbital": {"eV": 1.0, "percent_on_the_guest": 1}, "lowest_empty_orbital": {"eV": 9.06, "percent_on_the_guest": 0}}}}}, "structure": {"host": {"relaxed_in": "r²SCAN", "relaxed_by": "our DFT code", "cell": {"a": 4.988, "c": 5.674}, "sites": [["Ge", "3a", 0.4511, 0, "1/3"], ["O", "6c", 0.093, 0.6968, 0.4232]], "starting_structure": "a measured one from the Crystallography Open Database"}, "defect_in_r²SCAN": {"supercell_vectors_Å": [[-4.988, -8.639, 0.0], [-9.975, 0.0, 0.0], [0.0, 0.0, -11.349]], "the_16_nearest_atoms_from_the_guest_by_charge_Å": {"+3, not settled": [["O", -0.92, -1.29, -1.22], ["O", 2.16, 0.67, 0.11], ["O", -1.19, -0.21, 1.98], ["O", -2.25, -0.36, 0.68], ["O", -1.14, 1.48, -1.54], ["O", -0.52, 2.14, 1.06], ["O", 1.77, -1.75, 1.09], ["O", 1.25, 0.87, -2.36], ["Ge", -0.63, 1.37, 2.7], ["Ge", 2.31, 1.82, -1.27], ["Ge", -0.31, -2.89, -1.45], ["O", -3.2, 0.58, 0.39], ["Ge", 3.17, -0.73, 0.64], ["Ge", -0.32, 1.18, -3.15], ["O", 1.44, -2.64, -1.66], ["O", 1.01, 0.93, 3.16]], "+2, not settled": [["O", -0.77, -1.17, -1.47], ["O", -0.52, -0.38, 2.01], ["O", 2.24, 0.65, -0.2], ["O", -2.33, -0.16, 0.35], ["O", -0.26, 2.12, 1.03], ["O", -0.91, 1.65, -1.74], ["O", 2.0, -1.73, 0.9], ["Ge", -0.21, 1.18, 2.66], ["Ge", -0.09, -2.73, -1.67], ["O", -3.3, 0.61, -0.22], ["O", 1.55, 1.1, -2.83], ["Ge", 3.33, -0.65, 0.42], ["Ge", 2.47, 1.85, -1.52], ["O", 1.65, -2.49, -1.91], ["O", 1.52, 1.18, 2.99], ["Ge", -2.68, 1.78, -1.51]], "0, not settled": [["O", -1.01, 1.72, -0.43], ["O", -1.04, -1.57, 0.81], ["O", 1.5, -0.13, -1.4], ["O", 1.48, 0.42, 1.7], ["O", -1.2, -1.65, -2.08], ["O", 1.87, -2.64, -0.33], ["Ge", 2.14, -1.68, -1.81], ["Ge", -0.61, 2.71, -1.8], ["O", -1.24, 1.88, 2.45], ["Ge", -0.62, -2.54, 2.17], ["O", 1.86, 2.89, 0.65], ["Ge", 2.13, 2.04, 2.17], ["O", -3.46, -0.36, -1.17], ["O", 1.11, 2.82, -2.21], ["O", 1.11, -2.63, 2.55], ["O", -3.48, 0.56, 1.53]], "-1, not settled": [["O", -1.15, 1.64, -0.57], ["O", -1.17, -1.63, 0.58], ["O", 1.3, 0.23, 1.63], ["O", 1.31, -0.21, -1.63], ["O", -1.38, -1.78, -2.28], ["O", -1.39, 1.8, 2.29], ["O", 1.7, -2.74, -0.52], ["O", 1.7, 2.76, 0.52], ["Ge", 1.94, -1.76, -2.0], ["Ge", 1.94, 1.78, 2.0], ["Ge", -0.77, -2.58, 1.96], ["Ge", -0.76, 2.6, -1.94], ["O", 0.96, -2.72, 2.38], ["O", 0.96, 2.74, -2.37], ["O", -3.64, -0.46, -1.36], ["O", -3.64, 0.48, 1.36]]}}}, "notes": {"on all the methods": ["Charges from +3 to −1 were calculated, in a supercell of 72 atoms whose images lie 10.0 Å apart. There, at one mean-value k-point, away from Γ, VASP relaxed 33 defect structures with PBEsol, and then, with r²SCAN, the best at each charge that the defect held. A relaxation stops, often at its first step in the second functional, once it is predicted to gain under 4 meV more in the first or 8 meV in the second (16 after its first step), and that gain is counted. One that runs out of steps may have up to 50 meV left. The size correction (after Kumagai and Oba) uses a static permittivity of 5.9 to 6.0 by axis.", "At a charge of +3 and +1 at least one starting structure didn't settle, or moved atoms too far out for this cell, and is left out. The 4f electrons of Er are held in the core, so any band edge, level or trapping that they would bring is left out.", "At a charge of +3 it has moved so far that it is really an interstitial beside a vacancy.", "Only the nearest neighbours are listed, so longer bonds may be left out.", "Every value leaves out spin–orbit coupling, which in r²SCAN hardly changes the host's gap.", "The host was relaxed with its symmetry kept. On a coarser k-mesh that both codes took, VASP's gap with the supercell's PAW files differs from our DFT code's in HSE06 by −0.032 eV (−0.6%), and in DD-RSH-CAM by −0.039 eV (−0.5%).", "DD-RSH-CAM's share of exact exchange comes from the electronic permittivity in r²SCAN, and wasn't made self-consistent. Fitted to the screening in the random-phase approximation on r²SCAN's bands, its inverse range is 1.37 Å⁻¹.", "The search can miss a lower structure. In the quickest 59 settled defects of a random sample, twelve further random starting structures at each charge that they held lowered the least energy at some Fermi level by over 0.1 eV in 8, in r²SCAN's first supercell, and by up to 1.3 eV (26% of that gap). This record's search had no such random structures.", "To scale any error here, 0.1 eV is 1.8% of this crystal's gap in HSE06. The tests and other runs of ours that the methods' notes cite mostly used earlier builds of the programs."], "on r²SCAN": ["The band edges are HSE06's, by our DFT code, 5.5 eV apart, with the top placed by VASP. Aligned by the mean electrostatic potential, HSE06's valence-band top lies 0.88 eV below r²SCAN's, and its conduction-band bottom 0.37 eV above r²SCAN's, whose gap is 4.24 eV with the supercell's settings. Unless it is said below, a deep level stays put while those edges move, so its depth changes by that edge's shift.", "The defect's levels aren't settled, since at a charge of +1 a run didn't finish or didn't settle.", "The study goes on without counting those runs of the defect, so none of the numbers below is settled. As the Fermi level rises through the gap, the defect's charge goes from +3 to +2, then 0, then −1. (+3/+2) lies 0.85 eV above the valence-band top and 4.63 eV below the conduction-band bottom. (+2/0) isn't settled: it comes out 1.38 eV above the valence-band top and 4.11 eV below the conduction-band bottom, but would move towards the trapped hole's level by as much as that one is too deep, divided by its change of charge. The crossing (+2/−1) doesn't depend on that, and lies 1.69 eV above the valence-band top. (0/−1) lies 2.32 eV above the valence-band top and 3.16 eV below the conduction-band bottom: its hole traps itself on a single O (one with 1 Er and 1 Ge neighbours). That comes from the closed shell's own orbital, counted from the band edge, which avoids the self-interaction that spreads such a carrier. This level moves with that edge, so HSE06's shift is no part of its depth. A missing state could only deepen the acceptor level.", "At a charge of −1, it has 4 O at 2.09 Å, where Ge had 4 O at 1.75 Å. At a charge of +2, with one unpaired electron and 89% of the atoms' spin on two O, it has 5 O at 2.03 to 2.37 Å, where Ge had 4 O at 1.75 Å (of which 1 O is now 3.36 Å away), and lies 1.9 Å off the site, and one O atom has moved 1.9 Å off its site, and two O have formed a bond of 1.36 Å. At a charge of +3, it has 6 O at 2.01 to 2.45 Å, where Ge had 4 O at 1.75 Å (of which 1 O is now 3.28 Å away), and lies 2.2 Å off the site, and one O atom has moved 1.9 Å towards the defect's site, and two O have formed a bond of 1.36 Å. At a charge of 0 the defect has the trapped hole. 83% of its orbital is on one O. The O's bond to Ge, of 1.72 Å, lengthens by 0.10 Å, and its bond to Er, of 2.10 Å, lengthens by 0.19 Å.", "Formation energy, not settled: 2.99 eV with the Fermi level in mid-gap (−0.19 eV at the valence-band top and 0.25 eV at the conduction-band bottom), under the conditions of growth that favour the defect most, with chemical potentials, counted from the elements at 0 K, of −8.66 eV for Er and −3.08 eV for Ge, in equilibrium with O₂ gas at 1000 K and 1 bar and solid Er₂Ge₂O₇ (structure by analogy). Where the energy is below zero, the defect would form until it had moved the Fermi level.", "At a charge of 0 the defect can capture an electron from the conduction-band bottom, which frees 3.16 eV. Its luminescence isn't settled, since its levels aren't, so these numbers are only for information. The atoms then move, by 3.9 amu^½ Å in mass-weighted distance, and give 1.23 eV to phonons, so the emission peaks at 1.93 eV. Of that relaxation, 0.33 eV is the correction for the cell's size, mostly for the ions' polarisation beyond it. The motion and its forces are only those within the cell. By the forces that set off that motion, the phonons' mean energy is 57 meV, and so the Huang–Rhys factor is 22. That makes the band 0.62 eV wide at half its height in the cold, and 0.70 eV at 300 K. The two states' parabolas cross 0.75 eV up, which is the classical barrier to capture without light. Any error in HSE06's gap passes into these energies.", "The chemical potentials rest on energies at 0 K in r²SCAN, by our DFT code, of the elements, the host and any competing phases, each relaxed within its symmetry and searched for lower magnetic states in small cells. Those phases were picked from lists of known and predicted crystals by earlier calculations and learned potentials' estimates, so one may have been missed. Unmeasured cells that seem to be only the host with a little of the guest weren't counted.", "In our DFT code's runs too the 4f electrons of Er were held in the core, which can put a potential that is counted from the metal some tenths of an eV off.", "This Er has no valence electron left to give once the defect's charge is −1, so at +3 the further holes are on the host's atoms."], "on HSE06": ["The defect's levels aren't settled, since at a charge of +1 a run didn't finish or didn't settle. The study goes on without counting those runs of the defect, so none of the numbers below is settled.", "Our DFT code then relaxed the perfect cell and six of the defect's structures in HSE06, on the same lattice. The perfect cell's atoms moved by up to 0.06 Å, which gained 0.86 eV, and the defect's structures were given the same moves beforehand. The valence-band top and the gap of 5.58 eV are HSE06's by our DFT code for the crystal's own cell, whose atoms were relaxed likewise, but on a k-mesh and with its symmetry kept. That widened the gap by 0.10 eV.", "At each structure's end our DFT code searched for a lower electronic state, with the net spin free. The atoms were held in that search, so it can miss a state that is lower only once they have moved. For the states that count it found none more than 0.03 eV lower.", "It takes more than one electron at once (negative U), and there the charge 0 lies 0.14 eV higher.", "Counting from the valence-band top, the study from r²SCAN's energies, in HSE06's gap of 5.49 eV on r²SCAN's structure, has (+3/+2) at 0.85 eV; (+2/0) unsettled at 1.38 eV; (0/−1) at 2.32 eV. That study's energy at a charge of 0 isn't plain r²SCAN's, whose self-interaction tends to spread a carrier. The trapped hole's energy is taken from its orbital, as calculated in the same structure without that carrier.", "At a charge of −1, it has 4 O at 2.09 Å, where Ge had 4 O at 1.72 Å. At a charge of +1, it has 4 O at 2.04 to 2.40 Å, where Ge had 4 O at 1.72 Å (of which 1 O is now 3.15 Å away), and lies 1.5 Å off the site, and 2 O atoms have moved 1.4 to 1.6 Å off their sites, and two O have formed a bond of 1.45 Å. At a charge of +2, with one unpaired electron and 94% of the atoms' spin on two O, it has 5 O at 2.03 to 2.43 Å, where Ge had 4 O at 1.72 Å (of which 1 O is now 3.38 Å away), and lies 1.9 Å off the site, and one O atom has moved 1.9 Å off its site, and two O have formed a bond of 1.30 Å. At a charge of +3, it has 3 O at 1.99 to 2.31 Å, where Ge had 4 O at 1.72 Å (of which 2 O are now 2.46 to 3.15 Å away), and lies 2.2 Å off the site, and one O atom has moved 1.9 Å towards the defect's site, and two O have formed a bond of 1.38 Å.", "The defect's own relaxation in HSE06 gained 0.27 eV at +3, 0.23 eV at +2, 0.17 eV at +1, 0.09 eV at 0 and 0.06 eV at −1. With self-interaction taken out, the study in r²SCAN traps a hole 2.32 eV from the valence-band top, at a charge of 0. Methods can differ by half an eV or more on such a carrier, even on one structure.", "At a charge of 0 the defect can capture an electron from the conduction-band bottom, which frees 3.91 eV. Its luminescence isn't settled, since its levels aren't, so these numbers are only for information. The atoms then move, by 4.3 amu^½ Å in mass-weighted distance, and give 1.40 eV to phonons, so the emission peaks at 2.51 eV. Of that relaxation, 0.33 eV is the correction for the cell's size, mostly for the ions' polarisation beyond it. The motion and its forces are only those within the cell. By the forces that set off that motion, the phonons' mean energy is 56 meV, and so the Huang–Rhys factor is 25. That makes the band 0.66 eV wide at half its height in the cold, and 0.74 eV at 300 K. The two states' parabolas cross 1.1 eV up, which is the classical barrier to capture without light. Any error in HSE06's gap passes into these energies. This capture is at the level (0/−1), 1.67 eV above the valence-band top and 3.91 eV below the conduction-band bottom. That isn't among the levels above, since the state at a charge of 0 misses being stable by 0.14 eV where it comes nearest. In that state, with one unpaired electron and 85% of the atoms' spin on one O, it has 4 O at 2.05 to 2.32 Å, where Ge had 4 O at 1.72 Å, and lies 0.5 Å off the site.", "This Er has no valence electron left to give once the defect's charge is −1, so at +1 and +3 the further holes are on the host's atoms."], "on DD-RSH-CAM": ["The defect's levels aren't settled, since at a charge of +1 a run didn't finish or didn't settle. The study goes on without counting those runs of the defect, so none of the numbers below is settled.", "Our DFT code then relaxed the perfect cell and six of the defect's structures in DD-RSH-CAM, on the same lattice. The valence-band top and the gap of 8.38 eV are DD-RSH-CAM's by our DFT code for the crystal's own cell, whose atoms were relaxed likewise, but on a k-mesh and with its symmetry kept. That widened the gap by 0.43 eV. DD-RSH-CAM's share of exact exchange falls from 100% at short range to 34% at long range, which is the inverse of the crystal's electronic permittivity, and is half way between at 0.3 Å.", "At each structure's end our DFT code searched for a lower electronic state, with the net spin free. The atoms were held in that search, so it can miss a state that is lower only once they have moved. For the states that count it found none more than 0.03 eV lower.", "It takes more than one electron at once (negative U), and there the charge +1 lies 0.27 eV higher. (0/−1) lies 3.63 eV above the valence-band top and 4.74 eV below the conduction-band bottom.", "Counting from the valence-band top, the study from r²SCAN's energies, in HSE06's gap of 5.5 eV, has (+3/+2) at 0.85 eV; (+2/0) unsettled at 1.38 eV; (0/−1) at 2.32 eV. That puts (+3/+2) 4.63 eV and (0/−1) 3.16 eV below HSE06's conduction-band bottom. That study's energy at a charge of 0 isn't plain r²SCAN's, whose self-interaction tends to spread a carrier. The trapped hole's energy is taken from its orbital, as calculated in the same structure without that carrier.", "At a charge of −1, it has 4 O at 2.09 Å, where Ge had 4 O at 1.70 Å. At a charge of 0, with one unpaired electron and 92% of the atoms' spin on one O, it has 4 O at 2.04 to 2.34 Å, where Ge had 4 O at 1.70 Å, and lies 0.5 Å off the site. At a charge of +2, with one unpaired electron and 97% of the atoms' spin on two O, it has 5 O at 2.03 to 2.44 Å, where Ge had 4 O at 1.70 Å (of which 1 O is now 3.37 Å away), and lies 1.9 Å off the site, and one O atom has moved 2.0 Å off its site, and two O have formed a bond of 1.28 Å. At a charge of +3, it has 4 O at 1.98 to 2.38 Å, where Ge had 4 O at 1.70 Å (of which 1 O is now 3.15 Å away), and lies 2.2 Å off the site, and one O atom has moved 2.0 Å off its site, and two O have formed a bond of 1.38 Å.", "The defect's own relaxation in DD-RSH-CAM gained 0.83 eV at +3, 0.68 eV at +2, 0.56 eV at +1, 0.24 eV at 0 and 0.19 eV at −1. With self-interaction taken out, the study in r²SCAN traps a hole 2.32 eV from the valence-band top, at a charge of 0. Methods can differ by half an eV or more on such a carrier, even on one structure.", "At a charge of 0 the defect can capture an electron from the conduction-band bottom, which frees 4.74 eV. Its luminescence isn't settled, since its levels aren't, so these numbers are only for information. The atoms then move, by 4.5 amu^½ Å in mass-weighted distance, and give 1.66 eV to phonons, so the emission peaks at 3.09 eV. Of that relaxation, 0.35 eV is the correction for the cell's size, mostly for the ions' polarisation beyond it. The motion and its forces are only those within the cell. By the forces that set off that motion, the phonons' mean energy is 58 meV, and so the Huang–Rhys factor is 28. That makes the band 0.73 eV wide at half its height in the cold, and 0.81 eV at 300 K. The two states' parabolas cross 1.4 eV up, which is the classical barrier to capture without light. Any error in DD-RSH-CAM's gap passes into these energies.", "This Er has no valence electron left to give once the defect's charge is −1, so at +3 the further holes are on the host's atoms."]}, "run_times": ["HSE06 single point, with a search for lower states, in our DFT code, 2 runs (72 atoms): 203 to 205 s each on 8 vCPUs (AMD EPYC).", "HSE06 relaxation, with a search for lower states, in our DFT code, 8 runs (72 atoms): 194 to 1,925 s each on 8 vCPUs (AMD EPYC, Intel Xeon).", "HSE06 band edges of the host in our DFT code (9 atoms): 13 s on 16 vCPUs (AMD EPYC).", "HSE06 relaxation of the host's own cell in our DFT code (9 atoms): 27 s on 8 vCPUs (AMD EPYC).", "HSE06 band edges of the host in our DFT code (9 atoms): 71 s on 8 vCPUs (Intel Xeon).", "DD-RSH-CAM single point, with a search for lower states, in our DFT code, 2 runs (72 atoms): 363 to 491 s each on 8 vCPUs (AMD EPYC, Intel Xeon).", "DD-RSH-CAM relaxation, with a search for lower states, in our DFT code, 8 runs (72 atoms): 320 to 6,060 s each on 8 vCPUs (AMD EPYC, Intel Xeon).", "DD-RSH-CAM band edges of the host in our DFT code (9 atoms): 24 s on 16 vCPUs (AMD EPYC).", "DD-RSH-CAM relaxation of the host's own cell in our DFT code (9 atoms): 123 s on 8 vCPUs (Intel Xeon).", "DD-RSH-CAM band edges of the host in our DFT code (9 atoms): 52 s on 8 vCPUs (Intel Xeon)."]}